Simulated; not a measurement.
{"formula": "PrBC", "space_group": "P2_12_12_1", "property": "orbital make-up of the electronic states", "method": {"name": "r²SCAN, with Löwdin's projections of the states", "program": "our DFT code", "known_error": "In our tests on 61 crystals, our DFT code and VASP agreed within 0.05 eV on a centre and 1 point on a share nine times in ten, but another choice of orbitals often changes a share by 10 to 60% of itself, and typically moves a centre by 0.1 eV, or by 0.3 for an early metal's d and 0.7 for a metal's p."}, "notes": ["Our DFT code projects the states on free atoms' orbitals, made orthogonal by Löwdin's method, and our own script averages over energy, so counts and shares are approximate.", "A shell's centre is the mean energy of the middle 80% of its filled states, over all its element's atoms, and its marks are the means around their 10% and 90% points. Its count includes its share of the bonds, so a formally empty shell has one too.", "Energies are from the Fermi level, and states are counted down to −17 eV. A shell may have gaps between its marks, so its centre is a mean and needn't be a level. Weight in a distant band can pull a mark far out, and the centre too.", "Densities of states are of both spins, and are converged to about 5%, except beside narrow peaks and in dips. Those at the Fermi level are averaged over about 0.1 eV, so beside a steep edge they take in its tail.", "The rest of the states lies in shells that aren't named, such as most elements' outer s, or in no orbital, as between the atoms. Most metals' empty p shells aren't projected on, so their neighbours' counts and shares take in part of that weight.", "The d shell of Pr is wide enough to take in part of the neighbours' states, so its weight in the filled states and at the Fermi level can be too high.", "The remaining notes are on the crystal's structure and ground state.", "Pr is calculated as trivalent, with its 4f electrons held in the core, so their moment and levels are left out. Its PAW file is pslibrary's, regenerated with an added f projector that was set by agreement with VASP."], "structure": {"cell": {"a": 8.546, "b": 8.594, "c": 12.34}, "sites": [["Pr", "4a", 0.0505, 0.0965, 0.141], ["Pr", "4a", 0.0623, 0.6977, 0.6325], ["Pr", "4a", 0.1599, 0.5941, 0.9042], ["Pr", "4a", 0.1597, 0.9914, 0.4212], ["Pr", "4a", 0.2447, 0.29, 0.6751], ["B", "4a", 0.0184, 0.8884, 0.9596], ["B", "4a", 0.0599, 0.2985, 0.3214], ["B", "4a", 0.0947, 0.974, 0.7411], ["B", "4a", 0.1158, 0.3958, 0.2139], ["B", "4a", 0.1822, 0.3102, 0.9931], ["C", "4a", 0.0224, 0.306, 0.4389], ["C", "4a", 0.0565, 0.89, 0.8426], ["C", "4a", 0.1435, 0.9977, 0.6288], ["C", "4a", 0.145, 0.3944, 0.0945], ["C", "4a", 0.246, 0.2988, 0.8837]], "relaxed_in": "r²SCAN", "starting_structure": "a calculated one from the Materials Project"}, "values": {"filled_shells": {"Pr 5d": {"electrons_per_atom": 1.9, "centre_eV": -2.99, "lower_mark_eV": -8.8, "upper_mark_eV": -0.5}, "B 2p": {"electrons_per_atom": 2.3, "centre_eV": null, "lower_mark_eV": null, "upper_mark_eV": -1.5}, "C 2p": {"electrons_per_atom": 3.3, "centre_eV": -4.31, "lower_mark_eV": -8.4, "upper_mark_eV": -1.8}}, "states_at_the_fermi_level_per_eV_per_atom": 0.25, "mean_states_per_eV_per_atom_in_ranges_from_the_fermi_level": {"−1.5 to 0 eV": 0.23, "−0.3 to 0 eV": 0.22, "0 to 0.3 eV": 0.22, "0 to 1.5 eV": 0.32}, "shares_at_the_fermi_level_percent": {"Pr 5d": 64, "C 2p": 14, "B 2p": 14, "the rest": 7}, "states_at_the_fermi_level_per_eV_per_atom_of_its_element": {"Pr 5d": 0.49, "B 2p": 0.1, "C 2p": 0.11}}, "ground_state": {"method": "r²SCAN", "program": "our DFT code", "energy_above_hull_meV_per_atom": 0, "magnetic_order_without_4f_moments": "none"}, "notes_on_the_results": {"notes": ["Part of B 2p lies far down, among the s bands, which pull its lower mark down to −11.9 eV, and can pull its centre too, which comes out at −5.10 eV, so neither is given as a value.", "Within 1.5 eV of the Fermi level the density of states, per eV and atom and averaged over about 0.1 eV, is highest (0.44) at +1.35 eV. Within 1.5 eV of the Fermi level it is lowest (0.16) at −0.30 eV."]}, "run_times": {"this_property": ["Our DFT code, r²SCAN single point with density of states (60 atoms, 48 k-points, 384-point k-mesh for the density of states): 19 min on 16 vCPUs (AMD EPYC)."]}}